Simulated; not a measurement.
{"formula": "TlMnScBr6", "space_group": "P-31c", "property": "magnetic ground state among collinear orders", "method": {"name": "r²SCAN+U+rVV10 (U = 1.7 eV on Mn)", "program": "dft", "known_error": "On oxides and halides with a U in our tests, it told rightly whether a magnet has a net moment or is an antiferromagnet in 158 of 184, missed measured ordered moments by 0.3 μB on average, and gave an order to 10 of 11 that really have none. Its competing phases and elements may have used any of our builds. Put on one zero, their energies agreed within 0.13 meV per atom in nine of ten, but about one magnetic run in fifty ended in another state."}, "notes": ["The moments are spins alone, and a site's is that within a sphere whose radius is about 0.4 of its atom's shortest bond.", "The values with spin–orbit coupling rest on a further run, with no atom moved and the spins started along c. All the others leave it out.", "In our tests on five chlorides and bromides, the gap in r²SCAN with a U was up to 1.5 eV too narrow."], "caution": "Some of these results are doubtful; see the notes after them.", "structure": {"cell": {"a": 6.921, "c": 14.003}, "sites": [["Tl", "2b", 0, 0, 0], ["Mn", "2c", "1/3", "2/3", 0.25], ["Sc", "2d", "2/3", "1/3", 0.25], ["Br", "12i", 0.0039, 0.3763, 0.6397]], "relaxed_in": "r²SCAN+U+rVV10 (U = 1.7 eV on Mn)", "starting_structure": "a calculated one from the Alexandria database"}, "values": {"magnetic_order": "antiferromagnetic", "kind_of_order_is_decided_in_this_method": false, "net_moment_μB_per_formula_unit": 0.0, "site_moments_μB": {"Mn": [4.56, -4.56]}, "with_spin_orbit": {"sizes_of_spin_moments_μB": {"Mn": 4.55}}, "without_it_on_the_same_k_points": {"sizes_of_spin_moments_μB": {"Mn": 4.56}}, "list_of_orders": [{"order": "spins opposed in 2/3 of the Mn–Mn pairs at 6.92 Å and 1/3 at 8.06 Å", "energy_meV_per_magnetic_atom": -0.4}, {"order": "the ground state's order (spins opposed in none of the Mn–Mn pairs at 6.92 Å and all at 8.06 Å)", "energy_meV_per_magnetic_atom": -0.3}, {"order": "spins opposed in 2/3 of the Mn–Mn pairs at 6.92 Å and half at 8.06 Å", "energy_meV_per_magnetic_atom": -0.3}, {"order": "spins opposed in 2/3 of the Mn–Mn pairs at 6.92 Å and 2/3 at 8.06 Å", "energy_meV_per_magnetic_atom": -0.2}, {"order": "parallel spins", "energy_meV_per_magnetic_atom": 0}]}, "ground_state": {"method": "r²SCAN+U+rVV10", "program": "dft", "energy_above_hull_meV_per_atom": 34}, "notes_on_the_results": {"notes": ["By their coarse meshes of k-points, the list's energies can be several meV off.", "The lowest orders that were compared lie within 1 meV per magnetic atom of each other, so in this method the crystal would order only below about 10 K, if at all, unless other pairs of spins couple more strongly.", "The magnetic order is undecided, since the lowest states are too close to rank with confidence. One of them has a net moment of 5.0 μB per formula unit, and the values are for another. Spins are parallel out to 6.92 Å, and opposed in all of the Mn–Mn pairs at 8.06 Å and in all at 10.62 Å. The spins form alternating (001) layers, 7.0 Å apart. With its spins parallel, the net moment is 5.00 μB per formula unit, which counts the spin outside the spheres too.", "This is the lowest state found from six collinear starts. The list's distances and energies, per Mn, are from rougher runs with fewer k-points, on the structure relaxed from parallel spins. With the full k-points, and relaxed only where that promised a gain, this state lies 0.3 meV per Mn below parallel spins. Relaxing this order promised next to no gain, so its structure is the one to which the parallel start relaxed. The order that is lowest in the list has no final run to set against this one, so the pattern of the opposed spins is in doubt. The gap depends on the order: in r²SCAN+U+rVV10 and on the same k-points, another state, with a net moment of 5.0 μB per formula unit, has a gap that is 0.17 eV narrower. The list leaves out further states, from −0.1 up."]}}